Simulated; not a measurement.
{"formula": "Fe5Pd6Au", "space_group": "Immm", "property": "orbital make-up of the electronic states", "method": {"name": "r²SCAN, with Löwdin's projections of the states", "program": "our DFT code", "known_error": "In our tests on 61 crystals, our DFT code and VASP agreed within 0.05 eV on a centre and 1 point on a share nine times in ten, but another choice of orbitals often changes a share by 10 to 60% of itself, and typically moves a centre by 0.1 eV, or by 0.3 for an early metal's d and 0.7 for a metal's p."}, "notes": ["Our DFT code projects the states on free atoms' orbitals, made orthogonal by Löwdin's method, and our own script averages over energy, so counts and shares are approximate.", "A shell's centre is the mean energy of the middle 80% of its filled states, over all its element's atoms, and its marks are the means around their 10% and 90% points. Its count includes its share of the bonds, so a formally empty shell has one too.", "Energies are from the Fermi level, and states are counted down to −12 eV. A shell may have gaps between its marks, so its centre is a mean and needn't be a level. Weight in a distant band can pull a mark far out, and the centre too.", "Densities of states are of both spins, and are converged to about 5%, except beside narrow peaks and in dips. Those at the Fermi level are averaged over about 0.1 eV, so beside a steep edge they take in its tail.", "The rest of the states lies in shells that aren't named, such as most elements' outer s, or in no orbital, as between the atoms. Most metals' empty p shells aren't projected on, so their neighbours' counts and shares take in part of that weight.", "These states are calculated without spin–orbit coupling, which would split Au 5d.", "The remaining notes are on the crystal's structure and ground state.", "r²SCAN puts the magnetic metals Cr, Fe and Co too low in energy beside many of their compounds, so one that has been made can seem unstable, most of all where that element is among its competing phases.", "r²SCAN can give a metal moments that are too large, or that the real one lacks, and can choose the wrong order."], "structure": {"cell": {"a": 3.863, "b": 7.525, "c": 11.703}, "sites": [["Fe", "2a", 0, 0, 0], ["Fe", "4i", 0, 0, 0.3293], ["Fe", "4j", 0.5, 0, 0.1731], ["Pd", "4h", 0, 0.2679, 0.5], ["Pd", "8l", 0, 0.243, 0.1684], ["Au", "2d", 0.5, 0, 0.5]], "relaxed_in": "r²SCAN", "starting_structure": "a calculated one from the Alexandria database"}, "values": {"filled_shells": {"Fe 3d": {"electrons_per_atom": 6.5, "centre_eV": -3.41, "lower_mark_eV": -5.4, "upper_mark_eV": -0.8}, "Pd 4d": {"electrons_per_atom": 9.3, "centre_eV": -3.35, "lower_mark_eV": -5.5, "upper_mark_eV": -1.6}, "Au 5d": {"electrons_per_atom": 9.7, "centre_eV": -4.8, "lower_mark_eV": -6.1, "upper_mark_eV": -2.2}}, "states_at_the_fermi_level_per_eV_per_atom": 0.55, "mean_states_per_eV_per_atom_in_ranges_from_the_fermi_level": {"−1.5 to 0 eV": 0.72, "−0.3 to 0 eV": 0.58, "0 to 0.3 eV": 0.63, "0 to 1.5 eV": 0.88}, "shares_at_the_fermi_level_percent": {"Fe 3d": 56, "Pd 4d": 19, "Au 5d": 2, "the rest": 23}, "states_at_the_fermi_level_per_eV_per_atom_of_its_element": {"Fe 3d": 0.73, "Pd 4d": 0.21, "Au 5d": 0.14}}, "ground_state": {"method": "r²SCAN", "program": "our DFT code", "energy_above_hull_meV_per_atom": 17, "magnetic_order": "ferromagnetic"}, "notes_on_the_results": {"notes": ["Within 1.5 eV of the Fermi level the density of states, per eV and atom and averaged over about 0.1 eV, is highest (1.33) at the lower end of that range. Within 1.5 eV of the Fermi level it is lowest (0.54) at −1.00 eV."]}, "run_times": {"this_property": ["Our DFT code, r²SCAN single point with density of states (12 atoms, 10×10×10 k-mesh, 19×19×19 k-mesh for the density of states, spin-polarised): 4.0 min on 16 vCPUs (AMD EPYC)."]}}